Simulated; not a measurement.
{"formula": "Sc2HfNi3", "space_group": "Cmmm", "property": "electric field gradients and quadrupole couplings", "method": {"name": "r²SCAN", "program": "our DFT code", "known_error": "In our tests on 74 crystals, 83 quadrupole couplings of various elements lay typically 10% from the measured ones, and within 25% four times in five, though small ones can be far off."}, "notes": ["The gradients are for atoms at rest. Vzz is the tensor's principal value of largest size. A coupling is the size of eQVzz/h, for the isotope's tabulated quadrupole moment Q (Stone, IAEA, INDC(NDS)-0833, 2021). A site's number counts its element's sites in the structure's order.", "Spin–orbit coupling is left out, which can move the gradients at and beside Hf. In our tests it moved some heavy elements' by next to nothing, and Bi's in Bi₂Se₃ by over half."], "caution": "Some of these results are doubtful; see the notes after them.", "structure": {"cell": {"a": 4.436, "b": 13.58, "c": 3.14}, "sites": [["Sc", "4i", 0, 0.3305, 0], ["Hf", "2a", 0, 0, 0], ["Ni", "2c", 0.5, 0, 0.5], ["Ni", "4j", 0, 0.1545, 0.5]], "relaxed_in": "r²SCAN", "starting_structure": "a calculated one from the Alexandria database"}, "values": {"sites": {"Sc": {"Vzz_1e21_V_per_m2": 0.49, "asymmetry": 0.7, "Vzz_axis": "along c", "isotope": "45Sc", "quadrupole_coupling_size_MHz": 2.6, "highest_NQR_line_MHz": 0.528}, "Hf": {"Vzz_1e21_V_per_m2": -4.07, "asymmetry": 0.96, "isotope": "177Hf", "quadrupole_coupling_size_MHz": 331, "highest_NQR_line_MHz": 64.0}, "Ni1": {"Vzz_1e21_V_per_m2": -0.79, "asymmetry": 0.44, "isotope": "61Ni", "quadrupole_coupling_size_MHz": 3.1, "highest_NQR_line_MHz": 1.6}, "Ni2": {"Vzz_1e21_V_per_m2": -0.42, "asymmetry": 0.93, "isotope": "61Ni", "quadrupole_coupling_size_MHz": 1.64, "highest_NQR_line_MHz": 0.932}}}, "ground_state": {"method": "r²SCAN", "program": "our DFT code", "energy_above_hull_meV_per_atom": 21, "magnetic_order": "none"}, "notes_on_the_results": {"notes": ["The gradient at Ni1 and Ni2 is less sure than the known error says. In our repeats of gradients over 0.3 × 10²¹ V/m² that passed our other checks, our DFT code's and VASP's sizes differed by over a quarter at 17 of 48 sites of Ni and 12 of 44 of Ir, against 4% of all others.", "At Hf, Ni1 and Ni2, a coarser mesh of k-points may change the gradient by up to a quarter, or by 0.04 × 10²¹ V/m² where it is small.", "Where the asymmetry is near 1, Vzz's sign and axis say little."]}, "run_times": {"this_property": ["Our DFT code, r²SCAN single point with electric field gradients (6 atoms, 4,160 k-points): 31 s on 16 vCPUs (AMD EPYC).", "Our DFT code, r²SCAN single point with electric field gradients (6 atoms, 1,950 k-points): 36 s on 4 vCPUs (AMD EPYC).", "Together these used 11 vCPU-minutes."]}}